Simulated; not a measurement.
{"formula": "NbCoRuPt", "space_group": "Pmmm", "property": "magnetic ground state among collinear orders", "method": {"name": "r²SCAN", "program": "dft", "known_error": "On metals of V to Ni other than oxides and halides in our tests, it told rightly whether a magnet has a net moment or is an antiferromagnet in 82 of 96, made strong magnets' net moments 14% too large on average, and gave moments to 13 of 22 that have no magnetic order. Its competing phases and elements may have used any of our builds. Put on one zero, their energies agreed within 0.13 meV per atom in nine of ten, but about one magnetic run in fifty ended in another state."}, "notes": ["The moments are spins alone, and a site's is that within a sphere whose radius is about 0.4 of its atom's shortest bond.", "The values with spin–orbit coupling rest on a further run, with no atom moved and the spins started along c. All the others leave it out.", "r²SCAN puts the magnetic metals Cr, Fe and Co too low in energy beside many of their compounds, so one that has been made can seem unstable, most of all where that element is among its competing phases.", "Plain r²SCAN's moments in the antiferromagnetic metals that we tested were about right where the measured ones are large, but 1 to 2 μB too high where those are about 2 μB or less. Plain r²SCAN also gives moments, small or large, to many metals that have no magnetic order."], "caution": "Some of these results are doubtful; see the notes after them.", "structure": {"cell": {"a": 3.833, "b": 3.743, "c": 3.966}, "sites": [["Nb", "1a", 0, 0, 0], ["Co", "1d", 0.5, 0, 0.5], ["Ru", "1f", 0.5, 0.5, 0], ["Pt", "1g", 0, 0.5, 0.5]], "relaxed_in": "r²SCAN", "starting_structure": "a calculated one from the Alexandria database"}, "values": {"magnetic_order": "antiferromagnetic", "kind_of_order_is_decided_in_this_method": true, "net_moment_μB_per_formula_unit": 0.0, "site_moments_μB": {"Co": [1.63, -1.63]}, "with_spin_orbit": {"sizes_of_spin_moments_μB": {"Co": 1.63}}, "without_it_on_the_same_k_points": {"sizes_of_spin_moments_μB": {"Co": 1.64}}, "list_of_orders": [{"order": "the ground state's order (spins opposed in none of the Co–Co pairs at 3.75 Å, all at 3.85 Å and all at 3.96 Å)", "energy_meV_per_magnetic_atom": -21}, {"order": "parallel spins", "energy_meV_per_magnetic_atom": 0}, {"order": "spins opposed in none of the Co–Co pairs at 3.75 Å, all at 3.85 Å and none at 3.96 Å", "energy_meV_per_magnetic_atom": 5.4}, {"order": "spins opposed in all of the Co–Co pairs at 3.75 Å, none at 3.85 Å and all at 3.96 Å", "energy_meV_per_magnetic_atom": 10.0}]}, "ground_state": {"method": "r²SCAN", "program": "dft", "energy_above_hull_meV_per_atom": 45}, "notes_on_the_results": {"notes": ["By their coarse meshes of k-points, the list's energies can be several meV off.", "Spins are parallel out to 3.74 Å, and opposed in all of the Co–Co pairs at 3.83 Å and in all at 3.97 Å. The spins form alternating (101) layers, 2.8 Å apart.", "This is the lowest state found from ten collinear starts. The list's distances and energies, per Co, are from rougher runs with fewer k-points, on the structure relaxed from parallel spins. With the two compared states relaxed and with the full k-points, this state lies 19.8 meV per Co below parallel spins. The list leaves out further states, from +13.9 up."]}}